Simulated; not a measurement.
{"formula": "ScZn2Ga3", "space_group": "Cmmm", "property": "optical response and colour of a metal", "method": {"name": "r²SCAN", "program": "dft", "known_error": "In our tests on 21 metals, its reflectance near 633 nm missed the measured one by 4 percentage points in the median, but by 19 to 28 in copper, TiN and AuAl₂, and in an earlier test by 38 in VN."}, "notes": ["The spectrum is that of independent particles, without local fields or spin–orbit coupling. The free electrons' damping isn't calculated, but taken as 0.1 eV. The transitions between bands are smeared by 0.1 eV, and their lifetimes, which would smooth peaks and dips, are left out.", "A reflectance is a flat surface's at normal incidence, and the colour is that of its mirror reflection in daylight. They and ε are means over polarisations. The film is free-standing and has that mean ε, and the sunlight is AM1.5G. The sphere is far smaller than the wavelength, and a value for a range is a mean over photon energy.", "The lowest plasmon is taken as the first energy at which ε₁ rises through zero with an ε₂ under 2, or under 5 if that zero is sharp. The strongest peak of energy loss can lie far higher. Over 8 eV ε₁ often grazes zero, so the plasmon can be many eV wide, and another zero could have counted. Its energy hasn't been tested against measurement."], "structure": {"cell": {"a": 4.002, "b": 12.244, "c": 3.983}, "sites": [["Sc", "2a", 0, 0, 0], ["Zn", "4i", 0, 0.3242, 0], ["Ga", "2c", 0.5, 0, 0.5], ["Ga", "4j", 0, 0.1704, 0.5]], "relaxed_in": "r²SCAN", "starting_structure": "a calculated one from the Alexandria database"}, "values": {"unscreened_plasma_energy_of_free_electrons_eV": 6.58, "least_unscreened_plasma_energy_over_polarisations_eV": 6.06, "polarisation_of_plasmon_and_onset": "along a", "lowest_plasmon_eV": 14.16, "interband_onset_eV": null, "reflectance_percent": {"450 nm": 69, "550 nm": 68, "633 nm": 69, "650 nm": 69}, "permittivity_at_633_nm": {"ε1": -10, "ε2": 42}, "interband_ε2": {"0.5 eV": 46, "0.75 eV": 27, "1 eV": 31, "1.25 eV": 39, "1.5 eV": 36, "2 eV": 40, "3 eV": 20, "5 eV": 6.5}, "plasmonic_quality_−ε1/ε2_at_633_nm": 0.24, "colour_CIELAB": {"L*": 86, "a*": 0, "b*": 0, "C*": 0}, "sunlight_absorbed_by_an_opaque_piece_percent": 31, "daylight_through_a_10_nm_film_percent": 10, "width_of_hyperbolic_range_eV": 0.0, "absorption_of_a_small_sphere_in_water_um2_per_um3": {"400 to 700 nm": 8.3, "700 to 1350 nm": 3.5}, "mean_interband_ε2_from_800_to_2500_nm": 34}, "ground_state": {"method": "r²SCAN", "program": "dft", "energy_above_hull_meV_per_atom": 60, "magnetic_order": "none"}, "notes_on_the_results": {"notes": ["The free electrons' plasma energy is 6.58 eV (7.0 along a, 6.1 along b and 6.7 along c). The plasmon is given for light polarised along a, where the crystal conducts best. That polarisation's ε₁ first rises through zero at 1.54 eV, but with an ε₂ of 34 that is too damped to count as a plasmon. The lowest zero that is sharp, or has little loss, is the plasmon at 14.16 eV.", "Up to 8 eV, the mean ε₂ of the transitions between bands has a local peak of 48 at 1.8 eV. For light polarised along a, the ε₂ of the transitions between bands is already over 1 at 0.3 eV, the lowest energy that is looked at, so no onset is given. A clear window, in which it stays under 1 just above the plasmon, is looked for only where the plasmon lies under 5 eV.", "At 633 nm, depending on the polarisation, it reflects 66% along a, 72% along b and 68% along c, a contrast of 7 points by the unrounded values.", "The absorption of a small sphere of it in water has no strong, clear peak between 0.5 and 5 eV, but rises to 51 μm² per μm³ by 5 eV. The sphere's plasmon needs ε₁ near −3.5 and a small ε₂.", "From 0.96 eV to 1.54 eV, ε₁ is negative for one polarisation and positive for another, and that is the widest of several such stretches. But to count as hyperbolic it has to be larger in size than ε₂ in both, and no such range is 0.05 eV wide. Within that stretch it comes nearest at 1.08 eV, where ε is −11 + 35i along a, 9.0 + 43i along b and −5.5 + 39i along c."]}, "run_times": {"this_property": ["r²SCAN single point with independent-particle optics (6 atoms, 648 k-points, 324-point k-mesh for the optics, 73 bands, k·p interpolation between the k-points): 50 s on 4 vCPUs (AMD EPYC)."]}}